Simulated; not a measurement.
{"formula": "YOF", "space_group": "R-3m", "property": "vacancy", "of": {"defect": "F vacancy", "charge": 0}, "method": {"name": "r²SCAN supercell, relaxed in a fixed cell", "program": "dft", "known_error": "In 25 pure metals the vacancy's energy was 0.3 eV from the measured one on average and up to 1.1 eV off, and five vacancies other than O's in compounds with a gap were 0.2 to 1.1 eV too low; no alloy or metallic compound was checked, and of magnetic compounds only two oxides, whose O vacancies were 0.3 and 0.9 eV too high."}, "notes": ["It is in a supercell of 66 atoms that repeats every 10.0 Å.", "In the compound the chemical potential of F is at most its element's, and wherever it is lower, the vacancy costs less by as much.", "Only the neutral defect was calculated, though in a crystal with a gap a charged one may cost less.", "The remaining notes are on the crystal's structure and ground state.", "The gap in r²SCAN is typically 20 to 30% too narrow, by our tests."], "structure": {"cell": {"a": 3.797, "c": 18.904}, "sites": [["Y", "6c", 0, 0, 0.2415], ["O", "6c", 0, 0, 0.1213], ["F", "6c", 0, 0, 0.3695]], "relaxed_in": "r²SCAN", "starting_structure": "a measured one from the Crystallography Open Database"}, "values": {"formation_energy_with_its_atom_put_in_its_element_eV": 6.78, "the_same_with_no_atom_moved_eV": 6.8, "element_as": "F₂ molecules", "change_of_net_moment_muB": 1.0}, "ground_state": {"method": "r²SCAN", "program": "dft", "energy_above_hull_meV_per_atom": 0, "magnetic_order": "none"}, "notes_on_the_results": {"notes": ["Relaxing moves the nearest atoms: 4 Y by under 0.01 Å on average; 3 F by 0.05 Å inwards on average; 3 O by 0.01 Å inwards on average.", "The crystal's gap in r²SCAN is 5.49 eV, and the vacancy leaves 1.0 electrons in it, about 3.7 eV above the valence band. Its empty levels lie down to about 0.2 eV under the conduction band.", "A learned potential (PET-OMat) gave DFT its first guess, and found no other low minimum by pushing the atoms around this vacancy."]}, "run_times": {"this_property": ["The learned potential PET-OMat, relaxations of a supercell with a vacancy (65 atoms, 1 defect position): 32 s on 16 vCPUs (AMD EPYC).", "r²SCAN relaxation in a fixed cell, 3 runs (8 k-points): from 2.2 min (66 atoms, 4 steps) to 15 min (65 atoms, 10 steps) on 16 vCPUs (Intel Xeon), summing to 21 min.", "r²SCAN single point, 4 runs (65 atoms, spin-polarised): from 67 s (8 k-points) to 6.8 min (3×3×3 k-mesh) on 16 vCPUs, summing to 12 min.", "r²SCAN single point, 2 runs (6 atoms): 8 s (88 k-points) and 15 s (297 k-points) on 4 vCPUs (AMD EPYC).", "Together these used 9.0 vCPU-hours.", "Its runs, timed or not, include those on the perfect crystal, but not any shared ones behind its element's energy."]}}